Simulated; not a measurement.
{"formula": "Bi3In5S12", "space_group": "C2/m", "property": "elastic stiffness", "method": {"name": "r²SCAN, from the stresses under strains of about 1% with the atoms relaxed, at 0 K", "program": "dft", "known_error": "In our tests of r²SCAN on semiconductors and insulators without moments, the bulk modulus was typically 6% from the measured one (167 crystals), and the shear modulus 4%, mostly too high (57)."}, "notes": ["The constants are the independent ones, in Voigt's notation, with x along a and y in the plane of a and b.", "The first three moduli are a polycrystal's, as Hill's means of Reuss's and Voigt's bounds, and they give the sound speeds and the Debye temperature. The hydrostatic bulk modulus is a single crystal's, in the limit of zero pressure. The minimum conductivity is Cahill's estimate of what vibrations alone would carry in the same solid fully disordered, at high temperature, and isn't the crystal's.", "An elastically stable crystal can still have unstable vibrations.", "The values leave out spin–orbit coupling.", "The remaining notes are on the crystal's structure and ground state.", "With spin–orbit coupling a gap in r²SCAN is usually too narrow, so it needn't be nearer the real one than the gap without."], "caution": "The crystal's structure or ground state is in some doubt; see the notes after the results.", "structure": {"cell": {"a": 33.423, "b": 3.892, "c": 14.464, "beta": 90.36}, "sites": [["Bi", "4i", 0.1344, 0, 0.4855], ["Bi", "4i", 0.3228, 0, 0.7699], ["Bi", "4i", 0.447, 0, 0.2902], ["In", "2a", 0, 0, 0], ["In", "2c", 0, 0, 0.5], ["In", "4i", 0.0698, 0, 0.22], ["In", "4i", 0.2179, 0, 0.9161], ["In", "4i", 0.3264, 0, 0.2799], ["In", "4i", 0.4022, 0, 0.0059], ["S", "4i", 0.0057, 0, 0.3187], ["S", "4i", 0.0621, 0, 0.9013], ["S", "4i", 0.1144, 0, 0.6816], ["S", "4i", 0.1251, 0, 0.1028], ["S", "4i", 0.193, 0, 0.3482], ["S", "4i", 0.2217, 0, 0.7372], ["S", "4i", 0.2277, 0, 0.0902], ["S", "4i", 0.3185, 0, 0.4591], ["S", "4i", 0.3376, 0, 0.1016], ["S", "4i", 0.397, 0, 0.6897], ["S", "4i", 0.4472, 0, 0.4729], ["S", "4i", 0.4661, 0, 0.8947]], "relaxed_in": "r²SCAN", "starting_structure": "a calculated one from the Materials Project"}, "values": {"bulk_modulus_GPa": 45.5, "shear_modulus_GPa": 22.9, "young_modulus_GPa": 58.8, "poisson_ratio": 0.28, "elastically_stable": true, "elastic_constants_GPa": {"C11": 60.8, "C12": 24.5, "C13": 29.4, "C22": 107, "C23": 34.8, "C33": 82.1, "C44": 26.7, "C55": 24.7, "C66": 15.8, "C15": -10.2, "C25": -2.1, "C35": 2.2, "C46": 0.2}, "density_g_per_cm3": 5.6, "hydrostatic_bulk_modulus_GPa": 43.5, "bulk_modulus_bounds_GPa": [43.5, 47.5], "shear_modulus_bounds_GPa": [21.6, 24.2], "universal_anisotropy_index": 0.68, "bulk_over_shear_modulus": 1.99, "young_moduli_along_x_y_z_GPa": [44.1, 89.3, 60.5], "linear_compressibilities_along_x_y_z_per_TPa": [12.8, 4.76, 5.45], "longitudinal_sound_speed_km_per_s": 3.69, "transverse_sound_speed_km_per_s": 2.02, "mean_sound_speed_km_per_s": 2.26, "debye_temperature_K": 234, "minimum_lattice_thermal_conductivity_W_per_m_K": 0.52}, "ground_state": {"method": "r²SCAN", "program": "dft", "energy_above_hull_meV_per_atom": 10, "magnetic_order": "none"}, "notes_on_the_results": {"notes": ["The remaining notes are on the crystal's structure and ground state.", "The ground state's band edges weren't searched for again with spin–orbit coupling, so its gap with that may be too wide.", "Spin–orbit coupling narrows the gap in r²SCAN little, if at all. In our tests on such compounds of Pb, Bi or Po, that gap was typically 20 to 30% narrower than HSE06's, which may itself be too wide."]}, "run_times": {"this_property": ["r²SCAN relaxation in a fixed cell for the elastic constants, 9 runs (40 atoms, 40 k-points): from 46 s (4 steps) to 2.2 min (7 steps) on 16 vCPUs (AMD EPYC), summing to 14 min."]}}